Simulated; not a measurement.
{"property": "XPS core-level shifts at a defect", "host": "Hf₀.₅Zr₀.₅O₂ in hafnia's polar orthorhombic form, with Hf and Zr in alternate (001) planes", "formula": "HfZrO4", "space_group": "Pc", "defect": "C on a site of O next to Sc on a site of Hf", "symbol": "C_O–Sc_Hf(+1)", "charge": 1, "series": ["Core-level shifts of C in Hf₀.₅Zr₀.₅O₂ in hafnia's polar orthorhombic form, with Hf and Zr in alternate (001) planes", "Core-level shifts of Sc in Hf₀.₅Zr₀.₅O₂ in hafnia's polar orthorhombic form, with Hf and Zr in alternate (001) planes", "Core-level shifts of the host's atoms around a guest on a site of O next to Sc on a site of Hf in Hf₀.₅Zr₀.₅O₂ in hafnia's polar orthorhombic form, with Hf and Zr in alternate (001) planes"], "method": "Every value is calculated by DFT, and not measured, in the plane-wave PAW program VASP 6.6.1. The cell has 144 sites, on a lattice from r²SCAN in our DFT code, with one mean-value k-point, a cutoff of 410 eV and the PAW files C, Hf_sv_GW, O, Sc_sv and Zr_sv. The start is the lowest state of this charge in an earlier search of many sites, shapes and spins, in r²SCAN and HSE06. Its relaxation is in the meta-GGA r²SCAN, as a closed shell. That state's bonds, charges and core levels are used to choose at most three atoms, within 5.5 Å of the defect. On that structure, r²SCAN, the screened hybrid HSE06 and the GGA PBEsol give each one's binding energy as the difference of two total energies (ΔSCF), without and with a whole core hole. Its electron leaves the cell, the valence electrons relax, and the atoms and the other core electrons are held. The hole has no spin, and there is no spin–orbit coupling. Such an energy holds a constant of the PAW file, so only its shift is given, from a reference in the same supercell. Our own code aligns each cell with the perfect one by its far atoms' core levels, and takes out the potential of a charged defect's images, as Kumagai and Oba's point charges (Phys. Rev. B 89, 195205) in the crystal's calculated static permittivity. Bader charges are from critic2, with the smooth valence density summed in the whole density's basins, so they can differ from all-electron ones. The warm-ups start from neutral atoms' density, which in a charged cell draws a harmless warning from VASP's mixer (BRMIX).", "definitions": "A positive shift is to a higher binding energy. It's that between two peaks of one sample, with one Fermi level, in the limit of few defects. A defect that moves the Fermi level also moves all the peaks together, which isn't counted. A charged defect's own potential is counted, with no screening by free carriers or by a nearby defect of the other sign. The initial-state part is from the Kohn–Sham core level in the ground state, and the screening part is the rest, which is negative where the electrons screen the hole better than at the reference. The final state is the one that an SCF with a closed shell reached, and there are no satellites, widths or intensities. Few atoms lie beside a dilute defect, so a shift doesn't show that its peak could be seen. A small v is a vacancy.", "lab_check": "This method missed its lab check, whose mark was a mean miss of 25%. On 36 shifts of a host's atom with one or two known bonds changed, r²SCAN's mean miss was 0.63 eV, or 56% of the measured shifts' mean size (59% in HSE06 and 52% in PBEsol). Of the 34 that were measured at 0.3 eV or more, it gave 33 the right sign and 1 almost no shift, but it gave the smaller shift of Si–H in silicon the wrong sign. All are lines of O, C, Si, Ge or As, so no metal's line was checked, and none was measured at a lone defect in a bulk crystal. They are of the same bond at a surface, at an interface or in a film, where its strain, screening and charge differ. Our shift was too large in 13 of the 14 where our defect was charged (mostly O–H), and too small in 15 of the 22 where it was neutral. On 6 shifts between two forms of a guest, mostly in heavily doped or implanted samples, r²SCAN's mean miss was 2.55 eV (89%), with every sign right. Most of that miss is from two shifts in SiO₂ between forms of opposite charge, which it made about 2.5 times too large.", "known_error": "In our tests in r²SCAN, a cell about twice as large moved 35 shifts at 16 charged defects by a mean 0.02 eV (1.5% of their mean size) and at most 0.08, and 12 shifts at 6 neutral ones by a mean 0.04 eV (6%) and at most 0.15, at a deep defect in silicon. A cutoff of 600 eV with harder PAW files for the light elements moved 20 shifts by a mean 0.01 eV (0.7%). Like atoms' core levels in the perfect cells differ by up to 0.04 eV, and mostly by under 0.01, so a shift of under 0.1 eV means little. Searching 61 defects again, with three times the random moves, found a lower state at 7 of their 183 stable charges (4%).", "notes": ["In the search for starts, another spin was too close to this closed shell to tell which is lower."], "lines": [{"line": "C 1s", "atom": "C1", "which": "the defect's own C", "neighbours_in_r²SCAN": "2 O at 1.44 to 1.56 Å, 1 Zr at 2.17 Å, 1 Sc at 2.24 Å and 1 Hf at 2.37 Å", "Bader_charge_in_r²SCAN_e": -0.04, "against": "the line of C_O(-2) in the same crystal", "shift_eV": {"r²SCAN": 5.24, "HSE06": 5.33, "PBEsol": 4.96}, "agreement_between_methods": "The three methods agree on the sign. They span 0.37 eV, or 7% of their mean size.", "parts_in_r²SCAN_eV": {"initial_state": 4.74, "screening": 0.5}, "alignment_and_images_included_in_r²SCAN_eV": 0.35, "reference_sites_in_r²SCAN": [{"neighbours": "2 Hf at 2.09 to 2.15 Å, 2 Zr at 2.10 to 2.13 Å and 3 O at 2.63 to 2.64 Å", "Bader_charge_e": -1.77}]}, {"line": "Sc 2p", "atom": "Sc2", "which": "the defect's own Sc", "neighbours_in_r²SCAN": "6 O at 2.10 to 2.18 Å and 1 C at 2.24 Å", "Bader_charge_in_r²SCAN_e": 2.02, "against": "the line of Sc_Hf(-1) in the same crystal", "shift_eV": {"r²SCAN": -0.67, "HSE06": -0.75, "PBEsol": -0.59}, "agreement_between_methods": "The three methods agree on the sign. They span 0.16 eV, or 24% of their mean size.", "parts_in_r²SCAN_eV": {"initial_state": -0.31, "screening": -0.36}, "alignment_and_images_included_in_r²SCAN_eV": 0.28, "reference_sites_in_r²SCAN": [{"neighbours": "7 O at 2.07 to 2.33 Å", "Bader_charge_e": 2.12}]}, {"line": "O 1s", "atom": "O3", "which": "the O whose bonds the defect changes most, or one of several such, which is on or near a site of its own, 1.4 Å from the nearest part of the defect", "neighbours_in_r²SCAN": "1 C at 1.44 Å, 1 Sc at 2.14 Å and 2 Zr at 2.15 to 2.49 Å", "Bader_charge_in_r²SCAN_e": -1.23, "against": "the line of O on the same kind of site in the perfect crystal", "shift_eV": {"r²SCAN": 1.73, "HSE06": 1.73, "PBEsol": 1.72}, "shift_from_the_mean_line_of_all_its_sites_eV": {"r²SCAN": 1.51, "HSE06": 1.49, "PBEsol": 1.5}, "agreement_between_methods": "The three methods agree on the sign. They span 0.01 eV, or 1% of their mean size.", "parts_in_r²SCAN_eV": {"initial_state": 1.58, "screening": 0.15}, "alignment_and_images_included_in_r²SCAN_eV": 0.08, "reference_sites_in_r²SCAN": [{"share": 0.25, "neighbours": "2 Hf at 2.12 to 2.24 Å and 2 Zr at 2.15 to 2.26 Å", "Bader_charge_e": -1.34, "shift_from_the_mean_eV": 0.21}, {"share": 0.25, "neighbours": "2 Hf at 2.13 to 2.25 Å and 2 Zr at 2.13 to 2.26 Å", "Bader_charge_e": -1.34, "shift_from_the_mean_eV": 0.23}, {"share": 0.25, "neighbours": "2 Hf at 2.04 to 2.13 Å and 1 Zr at 2.17 Å", "Bader_charge_e": -1.32, "shift_from_the_mean_eV": -0.22}, {"is_this_atom's": true, "share": 0.25, "neighbours": "2 Zr at 2.04 to 2.16 Å and 1 Hf at 2.13 Å", "Bader_charge_e": -1.32, "shift_from_the_mean_eV": -0.22}]}], "structure_in_r²SCAN": {"shape": "One C lies between the sites, with 2 O at 1.44 to 1.56 Å, 1 Zr at 2.17 Å, 1 Sc at 2.24 Å and 1 Hf at 2.37 Å. One Sc lies on a 7-fold site of Hf, with 6 O at 2.10 to 2.18 Å and 1 C at 2.24 Å. A 3-fold site of O is empty, 1.57 Å from the C and 2.28 Å from the Sc. Those two atoms are 2.24 Å apart. The empty site of O is of kind 3 of 4, which has 2 Hf at 2.04 to 2.13 Å and 1 Zr at 2.17 Å in the perfect crystal.", "largest_force_eV_per_Å": 0.03, "triplet_above_the_closed_shell_at_this_structure_and_k_point_eV": 2.68, "nearest_and_most_shifted_atoms": {"columns": "atom, x, y and z (Å from the defect's middle), Bader charge (e), and initial-state shift (eV; C 1s, Hf 4f, O 1s, Sc 2p and Zr 3d) from its own site in the perfect crystal, or for one of the defect's own atoms from its reference", "rows": ["C1 -0.230 0.619 0.809 -0.04 +4.74", "Sc2 0.589 -1.284 -0.054 +2.02 -0.31", "O3 0.798 0.034 1.624 -1.23 +1.58", "O4 -1.500 0.592 1.718 -1.19 +1.58", "O5 1.688 -2.519 -1.354 -1.34 -0.11", "O6 1.810 -2.401 1.250 -1.33 +0.19", "O7 -0.881 -2.086 1.253 -1.32 -0.05", "O8 2.152 0.013 -0.817 -1.33 +0.04", "Zr9 0.161 1.875 2.536 +2.50 -0.47", "O10 -1.028 -2.005 -1.331 -1.35 +0.09", "Hf11 -2.154 1.746 0.004 +2.60 +0.28", "O12 -1.001 2.834 -1.313 -1.36 +0.50", "Zr13 0.293 1.749 -2.736 +2.63 +0.23", "O14 -2.900 0.026 -0.760 -1.33 +0.23", "O15 -0.972 3.232 1.251 -1.34 +0.07", "O16 -1.526 0.706 -3.256 -1.33 +0.20", "Zr17 2.857 -1.052 2.515 +2.67 +0.31", "O18 1.804 2.675 -3.892 -1.33 +0.37", "Zr19 -2.410 4.041 -2.562 +2.67 +0.34", "O20 4.187 -2.010 3.758 -1.32 +0.30"]}, "references": {"C_O(-2)": "One C lies on a 4-fold site of O, with 2 Hf at 2.09 to 2.15 Å, 2 Zr at 2.10 to 2.13 Å and 3 O at 2.63 to 2.64 Å. The site of O that holds C is of kind 1 of 4, which has 2 Hf at 2.12 to 2.24 Å and 2 Zr at 2.15 to 2.26 Å in the perfect crystal.", "Sc_Hf(-1)": "One Sc lies on a 7-fold site of Hf, with 7 O at 2.07 to 2.33 Å."}, "primitive_cell_Å": ["0.0000 5.0511 0.0000", "-0.0077 0.0000 5.0781", "5.2654 0.0000 -0.0080"], "supercell_matrix": [[-2, 1, -1], [1, -2, -1], [-1, -2, 1]], "nearest_image_Å": 12.5}, "run_times": ["r²SCAN relaxation in VASP, with core levels and a triplet's single point, 3 runs (144 atoms): 953 to 1,669 s each on 16 vCPUs (AMD EPYC, Intel Xeon).", "r²SCAN relaxation of the perfect cell in VASP, with core levels (144 atoms): 748 s on 16 vCPUs (AMD EPYC).", "r²SCAN single point in VASP, and its Bader charges in critic2, 4 runs (144 atoms): 229 to 341 s each on 16 vCPUs (AMD EPYC, Intel Xeon).", "r²SCAN single points without a core hole and with each, in VASP, from a semilocal warm-up, 4 runs (144 atoms): 526 to 1,106 s each on 16 vCPUs (AMD EPYC).", "HSE06 single point without a core hole, in VASP, from a semilocal warm-up, 4 runs (144 atoms): 1,276 to 1,552 s each on 16 vCPUs (AMD EPYC, Intel Xeon).", "HSE06 single point with a core hole, in VASP, from a semilocal warm-up, 9 runs (144 atoms): 953 to 1,828 s each on 16 vCPUs (AMD EPYC, Intel Xeon).", "PBEsol single points without a core hole and with each, in VASP, from a semilocal warm-up, 4 runs (144 atoms): 320 to 627 s each on 16 vCPUs (AMD EPYC).", "PBEsol single point without a core hole, in VASP, from a semilocal warm-up (144 atoms): 122 s on 16 vCPUs (AMD EPYC)."]}